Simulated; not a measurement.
{"formula": "ScNbO4", "space_group": "P2/c", "property": "core-level binding energy in X-ray photoemission", "of": {"line": "O 1s"}, "method": {"name": "HSE06 without the valence electrons' spin–orbit coupling, with a core electron taken out of one atom in a supercell of 48 atoms, and the valence electrons relaxed (ΔSCF)", "program": "dft", "known_error": "In our tests without moments, this calculation in HSE06 missed 25 measured lines of B to Ti by 0.45 eV on average, mostly on the low side."}, "notes": ["The hole leaves the supercell charged. The DFT code adds 0.51 eV for its periodic images, with the electrons' permittivity of 4.7 to 5.2 that it gives in r²SCAN.", "Counted from the valence band's top, an energy tells as much of that top as of the atom's charge, and a spectrum that is counted from the Fermi level would lie higher.", "The sites of O are numbered as the structure lists them, and a value without a site is the mean over its atoms.", "The energies are the calculation's own, with no measured line to set their scale. In the supercell, the DFT code's search for a lower state of the electrons was off. Satellites, vibrations and surfaces are left out.", "The remaining notes are on the crystal's structure and ground state.", "In a wide-gap oxide of Ti, V, Nb, Ta, Mo or W, the gap in r²SCAN is typically 0 to 15% below the measured edge of absorption, by our tests."], "structure": {"cell": {"a": 4.821, "b": 5.689, "c": 5.093, "beta": 91.08}, "sites": [["Sc", "2e", 0, 0.1824, 0.25], ["Nb", "2f", 0.5, 0.6838, 0.25], ["O", "4g", 0.236, 0.1144, 0.5928], ["O", "4g", 0.2815, 0.3937, 0.0621]], "relaxed_in": "r²SCAN", "starting_structure": "a calculated one from the Materials Project"}, "values": {"binding_energy_from_the_valence_band_top_eV": 526.19, "binding_energy_from_the_valence_band_top_by_site_eV": {"O1": 526.25, "O2": 526.13}, "counted_from": "the valence band's top"}, "ground_state": {"method": "r²SCAN", "program": "dft", "energy_above_hull_meV_per_atom": 0, "magnetic_order": "none"}, "notes_on_the_results": {"notes": ["The same calculation in plain r²SCAN gives a mean of 527.59 eV. Part of that difference is the core's own, and alike in all of the element's crystals."]}, "run_times": {"this_property": ["HSE06 single point (12 atoms, 32 k-points): 12 s on 16 vCPUs (AMD EPYC).", "r²SCAN DFPT permittivity and Born charges with their ground state (12 atoms, 72 k-points, further k-points of its own for the field's response): 8 s on 16 vCPUs (AMD EPYC).", "pydefect, image-charge correction: 1 s on 4 vCPUs (AMD EPYC).", "HSE06 ΔSCF core-level binding energy from a ground state and a spin-polarised core-hole run, 2 runs (48 atoms, 2×2×2 k-mesh): 11 to 20 min each on 16 vCPUs (AMD EPYC).", "r²SCAN single point (12 atoms, 32 k-points): 6 s on 4 vCPUs (AMD EPYC).", "r²SCAN ΔSCF core-level binding energy from a ground state and a spin-polarised core-hole run, 2 runs (48 atoms, 2×2×2 k-mesh): 42 to 46 s each on 16 vCPUs (AMD EPYC).", "Together these used 8.8 vCPU-hours."]}}